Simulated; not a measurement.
{"formula": "Sr3V2O8", "space_group": "R-3m", "property": "vacancy", "of": {"defect": "O vacancy", "site": ["O", "6c", 0, 0, 0.322], "charge": 0}, "method": {"name": "r²SCAN supercell, relaxed in a fixed cell", "program": "dft", "known_error": "In 25 pure metals the vacancy's energy was 0.3 eV from the measured one on average and up to 1.1 eV off, and O's in twelve oxides 0.8 eV and up to 1.9; no alloy or metallic compound was checked, and of magnetic compounds only two oxides, whose O vacancies were 0.3 and 0.9 eV too high."}, "notes": ["It is in a supercell of 78 atoms that repeats every 10.9 Å.", "In the compound the chemical potential of O is at most its element's, and wherever it is lower, the vacancy costs less by as much.", "Only the neutral defect was calculated, though in a crystal with a gap a charged one may cost less.", "An element's sites are numbered in the order in which the structure lists them.", "The remaining notes are on the crystal's structure and ground state.", "In our tests on thirteen oxides of pentavalent V, the gap in r²SCAN was from 13% narrower than the measured one to 30% wider, and more often wider."], "values": {"formation_energy_with_its_atom_put_in_its_element_eV": 5.37, "the_same_with_no_atom_moved_eV": 5.73, "element_as": "O₂ molecules", "change_of_net_moment_muB": 0.0}, "structure": {"cell": {"a": 5.609, "c": 20.119}, "sites": [["Sr", "3a", 0, 0, 0], ["Sr", "6c", 0, 0, 0.202], ["V", "6c", 0, 0, 0.4061], ["O", "6c", 0, 0, 0.322], ["O", "18h", 0.1659, 0.8341, 0.5652]], "relaxed_in": "r²SCAN", "starting_structure": "a measured one from the Crystallography Open Database"}, "ground_state": {"method": "r²SCAN", "program": "dft", "energy_above_hull_meV_per_atom": 0, "magnetic_order": "none"}, "notes_on_the_results": {"notes": ["Of the sites that DFT relaxed, the cheapest is O1.", "Relaxing moves the nearest atom, V, by 0.07 Å outwards. The only distance that shortens by 0.4 Å or more, to under 3.6 Å, is O–Sr, from 3.25 to 2.84 Å.", "The crystal's gap in r²SCAN is 4.10 eV, and the vacancy leaves 2.0 electrons in it, about 3.0 eV above the valence band.", "The vacancy is set against the supercell relaxed without it, which lies 0.08 eV under the undistorted crystal. A learned potential (PET-OMat) finds the crystal itself ready to distort, as DFT does, so DFT started from the undistorted crystal. Other minima weren't looked for, and one may be lower. Also relaxed: O2, 0.17 eV higher (its largest move is O's 0.64 Å, its tightest new contact is O–Sr at 2.60 Å and its highest filled level lies about 2.9 eV above the valence band)."]}, "run_times": {"this_property": ["The learned potential PET-OMat, relaxations of a supercell with a vacancy (77 atoms, 2 defect positions): 2.0 min on 16 vCPUs (Intel Xeon).", "r²SCAN relaxation in a fixed cell, 2 runs (8 k-points): 2.6 min (78 atoms, 5 steps) and 6.0 min (77 atoms, 11 steps) on 16 vCPUs (AMD EPYC).", "r²SCAN relaxation in a fixed cell (77 atoms, 8 k-points, 21 steps): 50 s on one H100 GPU.", "r²SCAN single point, 2 runs (77 atoms, 8 k-points, spin-polarised): 13 s each on one H100 GPU.", "r²SCAN single point, 2 runs: 52 s (78 atoms, 18 k-points) and 2.1 min (77 atoms, 8 k-points, spin-polarised) on 16 vCPUs (AMD EPYC).", "r²SCAN single point, 5 runs: from 8 s (13 atoms, 48 k-points) to 24 min (77 atoms, 8 k-points, spin-polarised) on 4 vCPUs (Intel Xeon 6975P-C), summing to 33 min.", "Together these used 5.9 vCPU-hours and 76 s of an H100.", "Its runs, timed or not, include those on the perfect crystal, but not any shared ones behind its element's energy."]}}